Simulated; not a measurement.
{"formula": "Ba2AlNbO6", "space_group": "Fm-3m", "property": "vacancy", "of": {"defect": "Ba vacancy", "charge": 0}, "method": {"name": "r²SCAN supercell, relaxed in a fixed cell", "program": "dft", "known_error": "In 25 pure metals the vacancy's energy was 0.3 eV from the measured one on average and up to 1.1 eV off, and five vacancies other than O's in compounds with a gap were 0.2 to 1.1 eV too low; no alloy or metallic compound was checked, and of magnetic compounds only two oxides, whose O vacancies were 0.3 and 0.9 eV too high."}, "notes": ["It is in a supercell of 80 atoms that repeats every 11.3 Å.", "In the compound the chemical potential of Ba is at most its element's, and wherever it is lower, the vacancy costs less by as much.", "Only the neutral defect was calculated, though in a crystal with a gap a charged one may cost less.", "The remaining notes are on the crystal's structure and ground state.", "In a wide-gap oxide of Ti, V, Nb, Ta, Mo or W, the gap in r²SCAN is typically 0 to 15% below the measured edge of absorption, by our tests."], "caution": "Some of these results are doubtful; see the notes after them.", "values": {"formation_energy_with_its_atom_put_in_its_element_eV": 9.54, "the_same_with_no_atom_moved_eV": 10.33, "element_as": "bcc Ba (space group Im-3m)", "change_of_net_moment_muB": 0.0}, "structure": {"cell": {"a": 7.976}, "sites": [["Ba", "8c", 0.25, 0.25, 0.25], ["Al", "4a", 0, 0, 0], ["Nb", "4b", 0.5, 0.5, 0.5], ["O", "24e", 0.2476, 0, 0]], "relaxed_in": "r²SCAN", "starting_structure": "a calculated one from the Alexandria database"}, "ground_state": {"method": "r²SCAN", "program": "dft", "energy_above_hull_meV_per_atom": 10, "magnetic_order": "none"}, "notes_on_the_results": {"notes": ["Relaxing moves the nearest atoms: 12 O by 0.03 Å outwards.", "The crystal's gap in r²SCAN is 3.48 eV, and the vacancy leaves 2.0 holes in the valence band or near it. Electrons or holes crowd the band of so small a cell, and an estimate of that, 0.08 eV, has been taken off the energy.", "Many real oxides, nitrides and halides trap a hole on one or two anions beside a cation's vacancy, and a functional without exact exchange tends to spread it. So such a vacancy's empty levels may lie much deeper in the gap, and nothing here shows that it is a shallow acceptor.", "A learned potential (PET-OMat) gave DFT its first guess, and found no other low minimum by pushing the atoms around this vacancy. Two further starting structures for DFT had a new bond between two of the vacancy's anions. Those gave no clearly lower form. Also relaxed: the same site from a starting structure with bonded anions, 0.83 eV higher (its largest move is O's 0.63 Å and its shortest new contact is O–O at 1.55 Å); the same site from a starting structure with bonded anions, 1.19 eV higher (its largest move is O's 0.72 Å and its shortest new contact is O–O at 1.50 Å)."]}, "run_times": {"this_property": ["The learned potential PET-OMat, relaxations of a supercell with a vacancy (79 atoms, 1 defect position): 55 s on 16 vCPUs (AMD EPYC).", "r²SCAN relaxation in a fixed cell, 4 runs (2×2×2 k-mesh): from 16 s (80 atoms, 5 steps) to 36 s (79 atoms, 9 steps) on 16 vCPUs (AMD EPYC), summing to 1.7 min.", "r²SCAN single point, 7 runs (79 atoms): from 14 s (16 k-points) to 67 s (2×2×2 k-mesh, spin-polarised) on 16 vCPUs (AMD EPYC), summing to 3.5 min.", "r²SCAN single point, 3 runs: from 4 s (10 atoms, 4×4×4 k-mesh) to 19 s (79 atoms, 2×2×2 k-mesh) on 4 vCPUs (AMD EPYC), summing to 28 s.", "Together these used 1.7 vCPU-hours.", "Its runs, timed or not, include those on the perfect crystal, but not any shared ones behind its element's energy."]}}